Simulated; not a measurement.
{"material": "amorphous SiO₂/largely crystalline HfO₂ with an oxide layer of 50% La and 50% Na, at 10.9×10¹⁴ cations/cm²", "family": "thinner and thicker dipole layers between amorphous silica and largely crystalline hafnia", "design": {"dopant": "Na", "codopant": "La", "share": 50, "cations": 12}, "added_cations_1e14_per_cm2": {"La": 5.44, "Na": 5.44}, "method": "Learned potentials made this structure. NEP89 quenched the two films, and PET-MAD relaxed them, and then, with every mass set to 25 u, melted the middle of the stack at 5000 K, held it at 3200 K for 4.5 ps, cooled it to 1400 K in 9 ps and then to 100 K, and relaxed it. r²SCAN at 500 eV (PAW, Γ point, dipole correction) then relaxed it for up to 12 steps, towards 0.12 eV/Å. Atoms tagged 0 stayed where the potentials put them, and those tagged 2 moved as one body. The undoped stacks' and crystalline oxides' values were calculated beforehand in the DFT code, with the same PAW files. A threshold shift is the vacuum step of a blank, which is the same stack with a layer of HfO₂, less this stack's. The blank's layer has as many cations as this one. What HSE06 adds to the blank is taken from a blank with eight. No cell was tested for whether bonds still join the silica to the hafnia.", "check_against_measurements": "At this dose the method failed its check. With La, Al and Y, mean shifts from the blank were 0.37 V off, where predicting no shift gives 0.29, though the three came out in the measured order. From the stack with no layer, which wasn't the check's zero, they were 0.20 V off. The measured values were interpolated or scaled from other doses, and the other elements and quantities are unchecked at this one. Measured with La alone, in other stacks: −55 mV for each 10¹⁴/cm² (Suarez-Segovia et al., IEEE Electron Device Letters), and −0.35 V from a cap of unknown dose (Sato et al., VLSI Symposium 2008). No measured shift was compared for Na.", "limits": "There is no silicon channel, gate metal or fixed charge, and the layer was put at the interface by hand. The potentials have no explicit long-range electrostatics. PET-MAD's energies favour large dipoles more than r²SCAN's do, so it probably exaggerates differences between layers. The slab's free faces can set its gap. The melt's height is fixed by an assumed volume for each oxide, which the added thickness mostly repeats.", "note": "This is one small glass. Its step scatters from glass to glass by 0.6 to 1.2 V, depending on the layer, so only the mean of many is a prediction. A state's shares are as the DFT code divides it among the atoms, and another division would give other shares.", "zero_of_the_shifts": "The blank only adds HfO₂ to HfO₂, which should shift nothing, yet its vacuum step lies 0.41 ± 0.05 V from that of the stack with no layer, for an unknown cause. So the zero of these shifts is unsure by about that much, and those from the blank were mostly more negative than the measured ones.", "threshold_shift_of_all_cells_V": {"mean": -1.613, "standard_error": 0.081, "cells": 126, "mean_from_the_stack_with_no_layer": -1.198}, "r2SCAN": {"vacuum_step_hafnia_less_silica_eV": 0.426, "slab_gap_eV": 3.526, "highest_filled_state_shares": {"O": 0.95, "Si": 0.0, "Hf": 0.04, "Na": 0.0, "La": 0.0}, "lowest_empty_state_shares": {"O": 0.58, "Si": 0.39, "Hf": 0.0, "Na": 0.03, "La": 0.0}, "threshold_shift_V": -1.438, "largest_force_left_eV_per_angstrom": 0.073, "dopants": {"La": {"effective_coordination_number": 5.54, "oxygen_bond_angstrom": 2.426, "share_of_its_oxygens_on_Si": 0.42, "share_of_its_oxygens_on_Hf": 0.58}, "Na": {"effective_coordination_number": 3.95, "oxygen_bond_angstrom": 2.323, "share_of_its_oxygens_on_Si": 0.84, "share_of_its_oxygens_on_Hf": 0.11}}, "Si_O_Si_bridges": 41, "oxygens_on_one_Si": 14, "O_O_bonds": 0}, "structure_from_the_learned_potentials": {"cell_angstrom": [10.5, 10.5, 30.0], "elements": "O O Si O O O O O O Si Si O Si Si Si O O O Si O O O Si O O O Si Si O O Si O O O Si O Si O O Si O O O O O Si O Si O Si Si O O Si Si Si O O O O O Si O O O O Si Si O O O O Hf O O Hf Hf O O Hf O O O Hf O O O O O O O O O Hf O O O Hf Hf O O Hf O Hf O O Hf O Hf O Hf O O O Hf O Hf Hf O O O O O Hf Hf O Hf Hf Hf Hf O O O O O O Hf O O O O Hf O O O Na La Na O Na Na O O O O O La O Na Na La O O La O O La La", "tags": "011110111000001011111011111000010110111000100010011000110110111011010101211221211111222112112222112221111222212121111222221121121111112211222222111111111111111111111111", "positions_angstrom": [[4.499, 5.243, 8.135], [2.133, 2.727, 9.726], [6.978, 4.625, 11.508], [7.75, 7.492, 12.996], [2.718, 0.632, 16.734], [5.368, 9.921, 7.965], [6.554, 5.151, 12.969], [10.144, 2.466, 12.997], [4.164, 1.09, 14.617], [0.792, 3.009, 8.785], [7.914, 2.068, 6.511], [8.447, 5.785, 8.644], [2.76, 0.124, 5.771], [0.438, 2.083, 6.0], [9.08, 6.289, 10.072], [2.792, 8.955, 5.357], [4.223, 3.593, 15.312], [8.514, 7.758, 10.518], [2.67, 0.654, 15.043], [8.429, 5.199, 11.164], [10.128, 8.686, 12.548], [0.823, 3.657, 5.616], [4.148, 8.422, 10.944], [6.13, 1.155, 9.94], [7.892, 9.902, 12.047], [0.657, 4.241, 14.592], [5.081, 2.252, 15.355], [3.788, 9.513, 8.158], [1.086, 4.467, 8.066], [6.609, 2.054, 5.506], [2.963, 7.455, 6.188], [4.488, 7.129, 9.987], [4.731, 3.863, 5.881], [6.99, 2.993, 11.555], [4.601, 5.561, 9.729], [4.02, 1.155, 5.352], [2.906, 3.39, 10.966], [4.11, 0.048, 18.899], [3.266, 8.014, 12.201], [8.201, 5.135, 7.187], [9.337, 1.757, 5.758], [6.716, 5.608, 6.618], [2.031, 3.442, 12.346], [8.079, 3.522, 7.215], [2.84, 0.066, 7.39], [6.01, 0.874, 8.38], [5.958, 4.978, 10.318], [5.057, 2.26, 6.038], [9.622, 5.495, 6.417], [1.034, 3.009, 13.624], [5.75, 1.959, 11.292], [3.342, 8.028, 7.665], [1.396, 0.926, 5.31], [5.08, 5.308, 6.606], [4.254, 0.328, 17.3], [7.204, 6.32, 13.948], [7.493, 1.018, 7.702], [5.542, 9.0, 11.515], [4.315, 2.657, 11.229], [1.676, 6.366, 6.205], [3.294, 4.917, 10.483], [6.346, 9.901, 12.601], [10.017, 2.947, 9.686], [4.261, 6.503, 5.807], [3.525, 9.452, 9.784], [0.144, 6.207, 10.296], [0.707, 5.04, 6.554], [8.681, 8.429, 12.02], [0.707, 1.94, 7.582], [6.592, 2.221, 14.878], [5.08, 1.998, 7.651], [5.788, 0.911, 12.47], [9.066, 4.686, 23.151], [5.544, 10.209, 21.034], [9.129, 4.262, 17.13], [3.815, 2.099, 24.256], [7.315, 2.1, 24.258], [3.637, 5.19, 18.923], [5.564, 6.048, 24.631], [3.788, 6.418, 20.541], [2.095, 10.257, 20.882], [5.576, 7.507, 20.966], [9.048, 7.528, 20.661], [9.012, 8.906, 19.04], [0.311, 8.822, 22.875], [9.068, 3.244, 24.68], [3.814, 8.821, 22.872], [2.014, 7.454, 20.631], [7.452, 5.09, 19.139], [3.819, 6.1, 22.672], [3.841, 2.689, 19.08], [9.016, 10.197, 20.954], [7.309, 8.82, 22.873], [9.059, 9.934, 23.158], [7.313, 6.102, 22.672], [9.06, 0.8, 24.63], [2.086, 4.958, 21.019], [0.279, 6.401, 20.532], [5.562, 9.938, 23.161], [7.319, 3.571, 22.864], [2.064, 3.241, 24.674], [0.27, 1.054, 20.522], [5.623, 2.215, 20.786], [3.761, 4.889, 16.777], [9.114, 4.958, 21.01], [0.315, 6.102, 22.671], [5.567, 4.688, 23.149], [5.564, 0.803, 24.637], [0.312, 7.345, 24.261], [2.972, 6.51, 16.008], [3.813, 7.346, 24.261], [6.042, 6.755, 14.994], [9.059, 8.49, 24.685], [5.532, 4.958, 20.92], [9.098, 3.716, 19.267], [4.037, 7.808, 18.987], [7.329, 6.398, 20.646], [0.313, 2.098, 24.254], [2.063, 6.046, 24.627], [3.817, 3.57, 22.862], [2.063, 0.799, 24.628], [0.311, 0.851, 22.671], [7.237, 10.262, 18.91], [7.362, 1.109, 20.511], [7.31, 7.345, 24.262], [5.216, 1.577, 16.903], [2.038, 3.72, 19.367], [2.063, 9.933, 23.156], [5.604, 8.923, 19.488], [5.666, 3.719, 19.281], [2.033, 2.246, 20.815], [9.07, 2.239, 20.758], [0.328, 2.51, 18.986], [0.041, 10.321, 18.863], [3.821, 0.851, 22.673], [2.063, 8.489, 24.683], [3.803, 1.24, 20.617], [2.018, 4.011, 17.234], [7.31, 0.851, 22.674], [0.315, 3.571, 22.86], [5.56, 8.492, 24.69], [2.067, 4.685, 23.149], [9.063, 6.048, 24.629], [5.566, 3.246, 24.676], [8.556, 8.582, 17.046], [1.175, 7.309, 12.065], [4.106, 8.168, 14.619], [8.902, 1.45, 10.854], [8.377, 5.68, 14.865], [1.914, 6.407, 9.085], [10.368, 4.178, 11.429], [9.149, 1.092, 15.658], [6.16, 9.479, 14.129], [7.132, 7.675, 18.989], [0.124, 7.58, 18.671], [1.62, 1.771, 14.535], [8.671, 3.165, 14.883], [5.67, 4.624, 17.372], [10.484, 10.473, 13.831], [0.414, 1.413, 17.058], [7.373, 10.36, 16.168], [4.895, 9.457, 16.74], [0.345, 5.039, 19.047], [0.47, 5.574, 16.62], [2.271, 9.692, 14.603], [7.35, 2.562, 18.948], [7.369, 6.227, 17.042], [2.011, 8.943, 18.854]]}, "structure_after_r2SCAN": {"cell_angstrom": [10.5, 10.5, 30.0], "elements": "O O Si O O O O O O Si Si O Si Si Si O O O Si O O O Si O O O Si Si O O Si O O O Si O Si O O Si O O O O O Si O Si O Si Si O O Si Si Si O O O O O Si O O O O Si Si O O O O Hf O O Hf Hf O O Hf O O O Hf O O O O O O O O O Hf O O O Hf Hf O O Hf O Hf O O Hf O Hf O Hf O O O Hf O Hf Hf O O O O O Hf Hf O Hf Hf Hf Hf O O O O O O Hf O O O O Hf O O O Na La Na O Na Na O O O O O La O Na Na La O O La O O La La", "tags": "011110111000001011111011111000010110111000100010011000110110111011010101211221211111222112112222112221111222212121111222221121121111112211222222111111111111111111111111", "positions_angstrom": [[4.499, 5.243, 8.135], [2.158, 2.719, 9.68], [6.978, 4.619, 11.456], [7.679, 7.48, 12.899], [2.633, 0.591, 16.612], [5.368, 9.921, 7.965], [6.492, 5.142, 12.893], [10.097, 2.428, 12.884], [4.078, 1.058, 14.481], [0.792, 3.009, 8.785], [7.914, 2.068, 6.511], [8.447, 5.785, 8.644], [2.76, 0.124, 5.771], [0.438, 2.083, 6.0], [9.075, 6.305, 10.06], [2.792, 8.955, 5.357], [4.127, 3.566, 15.162], [8.5, 7.78, 10.461], [2.591, 0.616, 14.925], [8.429, 5.213, 11.149], [10.087, 8.653, 12.534], [0.823, 3.657, 5.616], [4.146, 8.422, 10.91], [6.106, 1.152, 9.93], [7.875, 9.906, 12.017], [0.574, 4.236, 14.45], [4.991, 2.227, 15.223], [3.788, 9.513, 8.158], [1.086, 4.467, 8.066], [6.609, 2.054, 5.506], [2.963, 7.455, 6.188], [4.49, 7.128, 9.958], [4.731, 3.863, 5.881], [7.006, 2.99, 11.513], [4.602, 5.559, 9.723], [4.02, 1.155, 5.352], [2.91, 3.38, 10.937], [4.023, 0.014, 18.77], [3.265, 8.004, 12.16], [8.201, 5.135, 7.187], [9.337, 1.757, 5.758], [6.716, 5.608, 6.618], [2.003, 3.409, 12.286], [8.079, 3.522, 7.215], [2.84, 0.066, 7.39], [6.01, 0.874, 8.38], [5.978, 4.967, 10.25], [5.057, 2.26, 6.038], [9.622, 5.495, 6.417], [0.974, 2.975, 13.538], [5.755, 1.962, 11.279], [3.342, 8.028, 7.665], [1.396, 0.926, 5.31], [5.08, 5.308, 6.606], [4.166, 0.308, 17.181], [7.152, 6.311, 13.864], [7.493, 1.018, 7.702], [5.544, 9.016, 11.433], [4.325, 2.666, 11.21], [1.676, 6.366, 6.205], [3.297, 4.917, 10.475], [6.322, 9.892, 12.557], [10.026, 2.972, 9.694], [4.261, 6.503, 5.807], [3.498, 9.453, 9.771], [0.14, 6.232, 10.282], [0.707, 5.04, 6.554], [8.645, 8.427, 11.978], [0.707, 1.94, 7.582], [6.507, 2.227, 14.761], [5.08, 1.998, 7.651], [5.782, 0.907, 12.443], [8.972, 4.648, 22.998], [5.463, 10.177, 20.885], [9.02, 4.225, 16.998], [3.72, 2.061, 24.104], [7.22, 2.062, 24.106], [3.496, 5.163, 18.767], [5.469, 6.01, 24.479], [3.688, 6.377, 20.393], [2.001, 10.23, 20.723], [5.481, 7.474, 20.832], [8.959, 7.485, 20.515], [8.933, 8.852, 18.904], [0.216, 8.784, 22.722], [8.973, 3.206, 24.528], [3.72, 8.784, 22.719], [1.915, 7.418, 20.489], [7.356, 5.024, 19.016], [3.724, 6.062, 22.52], [3.749, 2.66, 18.937], [8.918, 10.153, 20.8], [7.214, 8.782, 22.721], [8.965, 9.896, 23.005], [7.218, 6.064, 22.52], [8.966, 0.762, 24.478], [1.987, 4.924, 20.87], [0.188, 6.356, 20.388], [5.468, 9.9, 23.008], [7.224, 3.534, 22.712], [1.969, 3.203, 24.522], [0.179, 1.015, 20.374], [5.537, 2.184, 20.64], [3.647, 4.845, 16.648], [9.028, 4.918, 20.862], [0.22, 6.064, 22.519], [5.473, 4.65, 22.997], [5.469, 0.765, 24.484], [0.217, 7.307, 24.108], [2.849, 6.473, 15.885], [3.718, 7.308, 24.108], [5.988, 6.737, 14.905], [8.964, 8.452, 24.533], [5.426, 4.926, 20.762], [9.009, 3.663, 19.135], [3.95, 7.762, 18.843], [7.231, 6.357, 20.505], [0.218, 2.06, 24.102], [1.968, 6.008, 24.475], [3.722, 3.532, 22.71], [1.968, 0.761, 24.475], [0.216, 0.813, 22.519], [7.145, 10.211, 18.754], [7.268, 1.06, 20.362], [7.215, 7.308, 24.109], [5.113, 1.562, 16.775], [1.94, 3.682, 19.223], [1.968, 9.895, 23.003], [5.512, 8.873, 19.358], [5.592, 3.667, 19.142], [1.936, 2.219, 20.674], [8.974, 2.195, 20.618], [0.235, 2.464, 18.843], [-0.06, 10.279, 18.714], [3.726, 0.813, 22.521], [1.968, 8.451, 24.531], [3.708, 1.22, 20.478], [1.913, 3.966, 17.078], [7.216, 0.814, 22.522], [0.22, 3.533, 22.708], [5.465, 8.455, 24.537], [1.972, 4.647, 22.997], [8.969, 6.01, 24.477], [5.471, 3.208, 24.523], [8.467, 8.533, 16.907], [1.172, 7.33, 12.073], [4.036, 8.139, 14.576], [9.017, 1.495, 11.005], [8.342, 5.671, 14.748], [1.916, 6.432, 9.09], [10.388, 4.241, 11.416], [9.088, 1.062, 15.541], [6.117, 9.448, 14.068], [7.04, 7.626, 18.851], [0.032, 7.525, 18.507], [1.53, 1.741, 14.463], [8.607, 3.136, 14.799], [5.557, 4.6, 17.25], [10.393, 10.427, 13.839], [0.346, 1.367, 16.938], [7.31, 10.338, 16.107], [4.801, 9.44, 16.613], [0.249, 4.994, 18.898], [0.376, 5.576, 16.505], [2.176, 9.658, 14.481], [7.264, 2.502, 18.795], [7.292, 6.166, 16.936], [1.917, 8.908, 18.731]]}, "run_times": ["melt and quench of 2 cells with the learned potential PET-MAD, 64 runs (168 atoms): 3,001 to 10,819 s each on 4 vCPUs (AMD EPYC, Intel Xeon).", "r²SCAN relaxation, 126 runs (168 atoms): 140 to 1,086 s each on 16 vCPUs (AMD EPYC, Intel Xeon).", "HSE06 single point, 4 runs (168 atoms): 629 to 934 s each on 16 vCPUs (AMD EPYC, Intel Xeon)."]}